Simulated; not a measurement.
{"formula": "MnRuAs", "space_group": "P-62m", "property": "relaxed structure and formation energy", "method": {"name": "r²SCAN", "program": "dft", "known_error": "On magnetic metals in our tests, it missed measured formation enthalpies by 0.08 eV per atom and volumes by 2% on average. Its competing phases and elements may have used any of our builds. Put on one zero, their energies agreed within 0.13 meV per atom in nine of ten, but about one magnetic run in fifty ended in another state."}, "notes": ["A learned potential took the relaxation's first steps, and DFT finished it. No distortion of lower symmetry was looked for, except any that an order of spins or orbitals brings, so the crystal may be unstable against one.", "The hull is built from a list of measured and predicted phases of these elements, in the same method. Most of those were relaxed by a learned potential and then loosely by DFT, which in a few left the potential's cell as it was.", "In our tests the cohesive energies of 22 transition metals missed by 0.4 eV per atom on average, and a compound carries its elements' errors in proportion.", "The states at the Fermi level are averaged over about 0.1 eV.", "A label such as As1 counts that element's sites, in the structure's order.", "r²SCAN can give a metal moments that are too large, or that the real one lacks, and can choose the wrong order.", "r²SCAN's large moments on Mn made several metals' volumes over 5% too large in our tests."], "caution": "Some of these results are doubtful; see the notes after them.", "structure": {"cell": {"a": 6.518, "c": 3.611}, "sites": [["Mn", "3f", 0.4032, 0, 0], ["Ru", "3g", 0.743, 0, 0.5], ["As", "1a", 0, 0, 0], ["As", "2d", "1/3", "2/3", 0.5]], "relaxed_in": "r²SCAN", "before_relaxation": {"source": "a measured one from the Crystallography Open Database", "space_group": "P-62m", "cell": {"a": 6.516, "c": 3.614}, "sites": [["Mn", "3f", 0.406, 0, 0], ["Ru", "3g", 0.743, 0, 0.5], ["As", "1a", 0, 0, 0], ["As", "2d", "1/3", "2/3", 0.5]]}}, "values": {"formation_energy_eV_per_atom": -0.387, "energy_above_hull_meV_per_atom": 0, "cohesive_energy_eV_per_atom": 4.52, "band_gap_eV": 0.0, "states_at_fermi_level_per_eV_per_atom": 0.2, "unenhanced_sommerfeld_coefficient_mJ_per_K2_per_mol_of_atoms": 0.47, "density_g_per_cm3": 8.66, "volume_Å3_per_atom": 14.76, "magnetic_order": "ferromagnetic", "kind_of_order_is_decided_in_this_method": true, "net_moment_μB_per_formula_unit": 4.1, "dimensions_of_bonding": 3, "is_polar": false, "nearest_neighbours_Å": {"Ru–As": 2.46, "Mn–As": 2.63}, "neighbours": {"Mn": "5 As (1 at 2.63 and 4 at 2.68 Å) and 6 Ru (2 at 2.86 and 4 at 2.93 Å)", "Ru": "4 As at 2.46 Å, 6 Mn (2 at 2.86 and 4 at 2.93 Å) and 2 Ru at 2.90 Å [RuAs₄ tetrahedron, angles 94 to 116°]", "As1": "6 Ru at 2.46 Å and 3 Mn at 2.63 Å [AsRu₆Mn₃ tricapped trigonal prism]", "As2": "3 Ru at 2.46 Å and 6 Mn at 2.68 Å"}, "shortest_distances_of_other_pairs_Å": {"Mn–Mn": 3.44}, "lowest_mixture_of_other_formulas": [{"formula": "Mn3As2", "space_group": "Ibam", "share_of_atoms": 0.556, "formation_energy_eV_per_atom": -0.43, "structure_is_from": "our own calculations"}, {"formula": "Ru", "share_of_atoms": 0.278}, {"formula": "RuAs2", "space_group": "Pnnm", "share_of_atoms": 0.167, "formation_energy_eV_per_atom": -0.451, "structure_is_from": "the Materials Project"}], "energy_above_that_mixture_meV_per_atom": -73}, "measured": ["Measured at an unlisted temperature: a = 6.516 Å and c = 3.614 Å (Annales de Chimie (Paris) 4, 411, 1979; COD 1008987). The relaxed volume is the same. In the measured cell, the relaxed fractional coordinates put every atom within 0.02 Å of its measured place.", "The measured magnetic order of its Mn atoms is ferromagnetic (quoted by Anusree C V et al., arXiv:2501.07412, 2025).", "The measured net moment is 3.96 μB per formula unit, from the saturation magnetisation (Szymański et al., Journal of Alloys and Compounds, 2023).", "The measured Curie temperature of its Mn atoms is 496 K (quoted by Anusree C V et al., arXiv:2501.07412, 2025).", "A real order can be non-collinear, or repeat over a longer distance than any of the few arrangements that are calculated.", "A measured moment includes the orbital part, which a calculation without spin–orbit coupling leaves out.", "Measured: saturation moment per atom 1.3 μB (Fe2P type).", "Measured: volume 14.76 Å³/atom (diffraction)."], "notes_on_the_results": {"notes": ["Through its 5 As, Mn shares edges with 6 Mn and 6 Ru, and corners with 10 Mn (Mn–As–Mn 120 to 137°) and 6 Ru. Through its 4 As, Ru shares edges with 6 Mn and 2 Ru, and corners with 6 Mn and 10 Ru (Ru–As–Ru 94 to 140°).", "The formation energy is relative to antiferromagnetic δ-Mn (lower in r²SCAN than its usual form), hcp Ru and black As (not its usual form).", "Learned potentials relaxed some other structures of this formula and put them higher, and DFT didn't calculate them, so one may still be lower.", "The relaxed crystal is itself among the listed phases, one from the Materials Project, and the Materials Project or the COD lists a sample in its space group.", "Its electrons could fill whole bands, but these overlap the next by at least 1.34 eV."]}, "run_times": {"relaxation_and_ground_state": ["r²SCAN single point, 10 runs (spin-polarised): from 19 s (9 atoms, 396 k-points, light settings) to 8.6 min (18 atoms, 336 k-points) on 4 vCPUs, summing to 22 min.", "r²SCAN single point, 4 runs (18 atoms, spin-polarised, light settings): from 18 s (216 k-points) to 23 s (198 k-points) on 16 vCPUs, summing to 80 s.", "r²SCAN relaxation, 2 runs (9 atoms, 360 k-points, spin-polarised, 6 steps): 66 to 73 s each on 4 vCPUs (Intel Xeon).", "r²SCAN relaxation (18 atoms, 150 k-points, spin-polarised, 5 steps): 43 s on 16 vCPUs (AMD EPYC).", "r²SCAN single point with band energies (9 atoms, 896 k-points, bands at 148 k-points, spin-polarised): 1.9 min on 4 vCPUs (Intel Xeon Platinum 8488C).", "Together these used 2.3 vCPU-hours."]}}